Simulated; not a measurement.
{"fragment": "CH3I", "formula": "CH3I", "face": "HfSi(210)", "about": "Part of a network of reactions for the thermal atomic layer deposition of HfSi on itself. The slab was cut from the crystal at rev-vdW-DF2's lattice (a = 6.878, b = 3.778, c = 5.234 Å), and is 6.0 Å thick, with its lowest 42% of atoms held and Si outermost. In rev-vdW-DF2 it had the lowest surface energy of 39 endings of 9 low-index faces that aren't polar, each in its smallest cell, at chemical potentials midway between those of the film's equilibria with its two neighbouring solids. In rev-vdW-DF2's tests of this slab with Cl, CO and an adatom, a finer k-mesh than the energies' moved an energy of adsorption by up to 0.004 eV (0.2%), a wider cell (where the site was the same) by 0.009 eV (0.5%), and more held layers by 0.07 eV (4.1%), where the percentages are of those energies' mean size.", "method": "Plane-wave PAW DFT. rev-vdW-DF2 made the structures and vibrations, from starts that learned potentials proposed, and r²SCAN+rVV10, optB88-vdW and RPBE are single points on those structures. optB88-vdW is close kin to rev-vdW-DF2, so their agreement shows little, and RPBE has no dispersion, so it binds large fragments too weakly. A star marks what is adsorbed. Each fragment is alone in its cell on a clean face, where a film that grows is crowded and rough. Energies are electronic, with no zero-point energy unless they say so. The slab is Hf24Si24, with its lowest 20 atoms held, in a cell of 1.07 nm² by 22.5 Å, with a dipole correction. Its k-mesh is 2×2 shifted for structures and 3×3 for energies, which are extrapolated from a Gaussian smearing of 0.2 eV. Each energy had a search for lower electronic states. rev-vdW-DF2's also tested for a magnet, and the other methods have spin only where it found one. Free molecules and solids were relaxed in rev-vdW-DF2 too, in cells and meshes of their own, and each method has one cutoff for them and the slab. Atoms count as bonded within 1.22 times the sum of their covalent radii plus 0.1 Å, and hollows of different stacking aren't told apart. Wavenumbers are with the slab held still, so by the reduced mass the stretch of a bond to one of its atoms is too low, by up to about half where that atom is much the lighter.", "search": "The learned potential PET-MAD relaxed 40 starts, which were made by docking it at random sites. It then tried 16 changes to the lowest. Another learned potential relaxed 96 more starts. DFT relaxed 5 of the proposed structures.", "known_errors": ["Against 9 binding energies of H, O and small molecules on Ru, Rh and Ir, derived from measurements, the mean absolute error was 0.33 eV (29% of the mean size) in rev-vdW-DF2, 0.49 (43%) in r²SCAN+rVV10, 0.33 (29%) in optB88-vdW and 0.29 (25%) in RPBE. In rev-vdW-DF2, all of them were too strong. RPBE's error is mostly that of NH₃ and two alkanes, which it binds too weakly or not at all. In rev-vdW-DF2, 7 differences between them of over 0.2 eV (0.61 on average) were 25% off, and 100% had the right sign. So rev-vdW-DF2 missed our pass mark (0.2 eV and 25%, with differences under 50% off and 85% right in sign). Trends between faces are barely tested. No measured case had a halogen, a precursor or a large ligand, or was on Mo or a compound.", "A random 75 early fragments were searched again, about three times as hard and from another seed. In rev-vdW-DF2 that found a state over 0.1 eV lower (3% of a mean formation energy) in 6 of them, by at most 0.8 eV. The larger ones among them had had about 50 to 65 starts on PET-MAD, where later ones have 112."], "adsorption_energy_eV": {"reaction": "CH3I(g) → CH3I*", "rev-vdW-DF2": -0.99, "r²SCAN+rVV10": -1.05, "optB88-vdW": -1.03, "RPBE": -0.41, "range": "0.64 eV, 74% of their mean size (0.06 eV without RPBE)", "signs": "agree"}, "formation_energy_eV": {"reaction": "CH4(g) + HI(g) → CH3I* + H2(g)", "rev-vdW-DF2": -0.33, "r²SCAN+rVV10": -0.31, "optB88-vdW": -0.39, "RPBE": 0.32, "range": "0.71 eV, 210% of their mean size (0.08 eV without RPBE)", "signs": "differ, but only by RPBE's"}, "desorption": {"about": "Whole, by detailed balance with an ideal gas, assuming that every collision sticks with no barrier, on 15 sites a nm². It may react sooner. The adsorbate's atoms vibrate harmonically on a rigid slab, with imaginary modes and those under 50 cm⁻¹ raised to that, which understates the entropy of what is loosely bound.", "°C": [200, 300, 400], "rev-vdW-DF2_zero_point_change_on_adsorbing_eV": 0.02, "free_energy_of_adsorption_at_10_Pa_eV": {"rev-vdW-DF2": [0.14, 0.36, 0.58], "r²SCAN+rVV10": [0.09, 0.31, 0.53], "optB88-vdW": [0.11, 0.33, 0.55], "RPBE": [0.72, 0.94, 1.16]}, "log10_rate_constant_per_s": {"rev-vdW-DF2": [5.3, 7.0, 8.1], "r²SCAN+rVV10": [4.7, 6.5, 7.7], "optB88-vdW": [5.0, 6.7, 7.9], "RPBE": [11.5, 12.1, 12.4], "range": [6.8, 5.6, 4.7], "range_without_RPBE": [0.6, 0.5, 0.4]}}, "in_rev-vdW-DF2": {"bonded": "I to 1 Hf", "bonds_to_the_slab_Å": {"I5–Hf(s)": [2.93]}, "own_bonds_Å": {"C1–H2": 1.09, "C1–H3": 1.09, "C1–H4": 1.09, "C1–I5": 2.19}, "bader_charge_e": -0.04, "bader_charges_e": {"C1": -0.17, "H2": 0.05, "H3": 0.04, "H4": 0.06, "I5": -0.02}, "work_function_eV": {"clean": 4.4, "with_it": 3.8}, "d_band_centre_of_the_bonded_atoms_when_clean_eV": 1.36, "largest_move_of_a_slab_atom_Å": 0.08, "wavenumbers_cm-1": "25 36 57 88 99 129 454 841 843 1197 1397 1405 2978 3099 3103", "poses_and_their_eV_above_it_on_the_structures_mesh": [["I to 1 Hf", 0.0], ["I to 1 Hf", 0.04], ["I to 2 Hf and 1 Si", 0.19]], "structure_Å": "C1 0.00 0.00 3.47; H2 -0.38 0.95 3.07; H3 -0.13 -0.09 4.55; H4 1.03 -0.18 3.15; I5 -1.20 -1.57 2.54; Hf(s) -0.74 -1.46 -0.35"}, "run_times": ["a search for a fragment's poses with the learned potential PET-MAD (53 atoms): 135 s on 16 vCPUs (AMD EPYC).", "relaxations with a learned potential, and not DFT (53 atoms): 16 s on one shared H100.", "rev-vdW-DF2 relaxation of a slab, 6 runs (48 to 53 atoms): 69 to 455 s each on 16 vCPUs (AMD EPYC, Intel Xeon).", "rev-vdW-DF2 single point on a slab, with a search for lower electronic states, 3 runs (48 to 53 atoms): 25 to 404 s each on 16 vCPUs (Intel Xeon).", "r²SCAN+rVV10 single point on a slab, with a search for lower electronic states, 2 runs (48 to 53 atoms): 90 to 303 s each on 16 vCPUs (AMD EPYC, Intel Xeon).", "optB88-vdW single point on a slab, with a search for lower electronic states, 2 runs (48 to 53 atoms): 35 to 50 s each on 16 vCPUs (AMD EPYC).", "RPBE single point on a slab, with a search for lower electronic states, 2 runs (48 to 53 atoms): 24 to 64 s each on 16 vCPUs (AMD EPYC, Intel Xeon).", "rev-vdW-DF2 force constants of an adsorbate by finite differences in the DFT code (53 atoms): 350 s on 16 vCPUs (Intel Xeon)."]}